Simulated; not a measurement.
{"formula": "Cs2Ni3PdF12", "space_group": "R-3m", "property": "relaxed structure and formation energy", "method": {"name": "r²SCAN+U (U = 2.4 eV on Ni)", "program": "dft", "known_error": "On oxides and halides with a U in our tests, it missed measured formation enthalpies by 0.03 eV per atom and volumes by 1% on average. Its competing phases and elements may have used any of our builds. Put on one zero, their energies agreed within 0.13 meV per atom in nine of ten, but about one magnetic run in fifty ended in another state."}, "notes": ["A learned potential took the relaxation's first steps, and DFT finished it. No distortion of lower symmetry was looked for, except any that an order of spins or orbitals brings, so the crystal may be unstable against one.", "The hull is built from a list of measured and predicted phases of these elements, in the same method. Most of those were relaxed by a learned potential and then loosely by DFT, which in a few left the potential's cell as it was.", "The energies of the metals with a U, and of O₂, F₂ and Cl₂, each have a shift that is fitted to measured formation enthalpies.", "In our tests on fluorides of Cr and Co, the method favoured the metal's higher valence by about 0.2 eV per metal atom, which bears on the energy above the hull.", "A label such as F1 counts that element's sites, in the structure's order.", "The formation energy is relative to bcc Cs, Ni's fitted energy, fcc Pd (ferromagnetic in r²SCAN, unlike the real metal; the moments lower that metal by about 10 meV per Pd atom) and F₂'s fitted energy.", "Our list of phases has no other structure of this formula, so none was compared.", "In our tests on five chlorides and bromides, the gap in r²SCAN with a U was up to 1.5 eV too narrow. We have tested no fluoride, whose gap may be several eV too narrow.", "r²SCAN+U can choose the wrong magnetic order, or give one to a crystal that really has none."], "caution": "Some of these results are doubtful; see the notes after them.", "values": {"formation_energy_eV_per_atom": -2.302, "energy_above_hull_meV_per_atom": 38, "band_gap_eV": 0.8, "gap_is_direct": true, "least_direct_gap_eV": 0.8, "density_g_per_cm3": 4.63, "volume_Å3_per_atom": 15.47, "magnetic_order": "ferrimagnetic", "kind_of_order_is_decided_in_this_method": false, "net_moment_μB_per_formula_unit": 2.0, "dimensions_of_bonding": 3, "is_polar": false, "nearest_neighbours_Å": {"Pd–F": 1.93, "Ni–F": 1.96, "Cs–F": 3.03}, "neighbours": {"Cs": "15 F at 3.03 to 3.67 Å [3 more F at 3.93 Å]", "Ni": "6 F (4 at 1.96 and 2 at 2.05 Å) [NiF₆ octahedron, angles 86 to 94°]", "Pd": "6 F at 1.93 Å [PdF₆ octahedron, angles 86 to 94°]", "F1": "1 Pd at 1.93 Å, 1 Ni at 2.05 Å (Pd–F–Ni 136°) and 1 Cs at 3.27 Å", "F2": "2 Ni at 1.96 Å (136° apart) and 2 Cs at 3.03 and 3.58 Å"}, "shortest_distances_of_other_pairs_Å": {"Ni–Ni": 3.64, "Ni–Pd": 3.69}, "lowest_mixture_of_other_formulas": [{"formula": "NiF2", "space_group": "P4_2/mnm", "share_of_atoms": 0.5, "formation_energy_eV_per_atom": -2.309, "structure_is_from": "the Materials Project"}, {"formula": "Cs2PdF6", "space_group": "Fm-3m", "share_of_atoms": 0.5, "formation_energy_eV_per_atom": -2.372, "structure_is_from": "the Materials Project"}], "energy_above_that_mixture_meV_per_atom": 38}, "structure": {"cell": {"a": 7.281, "c": 18.194}, "sites": [["Cs", "6c", 0, 0, 0.3866], ["Ni", "9d", 0.5, 0, 0.5], ["Pd", "3a", 0, 0, 0], ["F", "18h", 0.1286, 0.8714, 0.9428], ["F", "18h", 0.1306, 0.8694, 0.1907]], "relaxed_in": "r²SCAN+U (U = 2.4 eV on Ni)", "before_relaxation": {"source": "a calculated one from the Alexandria database", "space_group": "R-3m", "cell": {"a": 7.352, "c": 18.572}, "sites": [["Cs", "6c", 0, 0, 0.3871], ["Ni", "9d", 0.5, 0, 0.5], ["Pd", "3a", 0, 0, 0], ["F", "18h", 0.1297, 0.8703, 0.9433], ["F", "18h", 0.1308, 0.8692, 0.1906]]}}, "notes_on_the_results": {"notes": ["Through its 6 F, Ni shares corners with 4 Ni (Ni–F–Ni 136°) and 2 Pd. Through its 6 F, Pd shares corners with 6 Ni. That count leaves out Cs.", "The relaxed crystal is itself among the listed phases, one from Alexandria.", "The magnetic order is undecided, since the lowest states are too close to rank with confidence.", "A non-collinear magnetic order, of which none was calculated, is likely to be lower.", "Occupations of the d shells' natural orbitals, out of 1 for each spin, with U = 2.4 eV on Ni: Ni, majority 1.00 × 3, 0.99, 0.98 and minority 1.00 × 2, 0.99, 0.13, 0.09.", "The band gap is direct, at the zone-boundary point k = (0, 0, 1.5). Both edges of the gap belong to the majority spin. The conduction bands are as low at the zone-boundary point k = (0.5, 0, 0.5), to within 0.01 eV. Here k is in the reciprocal axes of the conventional cell."]}, "run_times": {"relaxation_and_ground_state": ["The learned potential PET-OMat, first guess at the structure, which DFT may not use (18 atoms): 7 s on 4 vCPUs (Intel Xeon).", "r²SCAN+U single point, 4 runs (18 atoms): from 13 s (4×4×4 k-mesh, light settings) to 28 s (50 k-points, spin-polarised) on 4 vCPUs (Intel Xeon), summing to 89 s.", "r²SCAN+U single point, 11 runs (spin-polarised): from 8 s (18 atoms, 5×5×5 k-mesh) to 68 s (36 atoms, 75 k-points) on 16 vCPUs, summing to 5.3 min.", "r²SCAN+U search for the lowest filling of the orbitals (18 atoms, 2×2×2 k-mesh, spin-polarised, light settings): 97 s on 4 vCPUs (Intel Xeon).", "r²SCAN+U relaxation (18 atoms, 4×4×4 k-mesh, spin-polarised, 6 steps): 15 s on 16 vCPUs (Intel Xeon).", "r²SCAN+U single point with band energies, 2 runs (18 atoms, 150 k-points, spin-polarised): 40 s (bands at 73 k-points) and 44 s (bands at 146 k-points) on 16 vCPUs (Intel Xeon).", "Together these used 2.1 vCPU-hours."]}}